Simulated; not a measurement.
{"formula": "LaYAl2", "space_group": "Amm2", "property": "relaxed structure and formation energy", "method": {"name": "r²SCAN", "program": "dft", "known_error": "On alloys and other crystals with few anions or none in our tests, it missed measured formation enthalpies by 0.05 eV per atom and volumes by 1.5% on average. Its competing phases and elements may have used any of our builds. Put on one zero, their energies agreed within 0.13 meV per atom in nine of ten, but about one magnetic run in fifty ended in another state."}, "notes": ["The hull is built from a list of measured and predicted phases of these elements, in the same method. Most of those were relaxed by a learned potential and then loosely by DFT, which in a few left the potential's cell as it was.", "In our tests the cohesive energies of 22 transition metals missed by 0.4 eV per atom on average, and a compound carries its elements' errors in proportion.", "The states at the Fermi level are averaged over about 0.1 eV.", "A label such as Al1 counts that element's sites, in the structure's order.", "The formation energy is relative to double hcp La, hcp Y (ferromagnetic in r²SCAN, unlike the real metal; the moments lower that metal by about 40 meV per Y atom) and fcc Al."], "caution": "Some of these results are doubtful; see the notes after them.", "structure": {"cell": {"a": 4.276, "b": 4.548, "c": 11.48}, "sites": [["La", "2a", 0, 0, 0], ["Y", "2b", 0.5, 0, 0.2772], ["Al", "2a", 0, 0, 0.7135], ["Al", "2b", 0.5, 0, 0.5771]], "relaxed_in": "r²SCAN", "before_relaxation": {"source": "a calculated one from the Alexandria database", "space_group": "Amm2", "cell": {"a": 4.466, "b": 3.968, "c": 12.082}, "sites": [["La", "2a", 0, 0, 0], ["Y", "2b", 0.5, 0, 0.2992], ["Al", "2a", 0, 0, 0.7229], ["Al", "2b", 0.5, 0, 0.5939]]}}, "values": {"formation_energy_eV_per_atom": -0.424, "energy_above_hull_meV_per_atom": 49, "cohesive_energy_eV_per_atom": 4.23, "band_gap_eV": 0.0, "states_at_fermi_level_per_eV_per_atom": 0.7, "unenhanced_sommerfeld_coefficient_mJ_per_K2_per_mol_of_atoms": 1.64, "density_g_per_cm3": 4.19, "volume_Å3_per_atom": 27.91, "magnetic_order": "ferromagnetic", "kind_of_order_is_decided_in_this_method": false, "net_moment_μB_per_formula_unit": 0.33, "dimensions_of_bonding": 3, "is_polar": true, "nearest_neighbours_Å": {"Al–Al": 2.65, "Y–Al": 3.21, "La–Al": 3.24}, "neighbours": {"La": "7 Al (4 at 3.24, 1 at 3.29 and 2 at 3.34 Å) and 6 Y (2 at 3.83 and 4 at 4.04 Å)", "Y": "7 Al (4 at 3.21, 2 at 3.23 and 1 at 3.44 Å) and 6 La (2 at 3.83 and 4 at 4.04 Å)", "Al1": "2 Al at 2.65 Å (108° apart), 4 Y at 3.21 Å and 3 La (1 at 3.29 and 2 at 3.34 Å)", "Al2": "2 Al at 2.65 Å (108° apart), 3 Y (2 at 3.23 and 1 at 3.44 Å) and 4 La at 3.24 Å"}, "lowest_mixture_of_other_formulas": [{"formula": "LaAl", "space_group": "Cmcm", "share_of_atoms": 0.5, "formation_energy_eV_per_atom": -0.466, "structure_is_from": "the Materials Project"}, {"formula": "YAl", "space_group": "Pbcm", "share_of_atoms": 0.5, "formation_energy_eV_per_atom": -0.479, "structure_is_by_analogy": true}], "energy_above_that_mixture_meV_per_atom": 49}, "notes_on_the_results": {"notes": ["DFT reaches this structure both by itself and after a learned potential has taken the relaxation's first steps. No distortion of lower symmetry was looked for, except any that an order of spins or orbitals brings, so the crystal may be unstable against one.", "The crystal's relaxation moved far from the starting structure.", "Another structure of this formula, one built by analogy in space group Fm-3m, lies 20 meV per atom above the crystal.", "The magnetic order is undecided, since the lowest states are too close to rank with confidence. DFT often gives a metal weak moments that the real one lacks, so this one's may not be real."]}, "run_times": {"relaxation_and_ground_state": ["The learned potential PET-MAD, first guess at the structure, which DFT may not use (4 atoms): 7 s on 4 vCPUs (AMD EPYC).", "r²SCAN single point, 10 runs: from 9 s (4 atoms, 100 k-points, spin-polarised) to 43 s (8 atoms, 144 k-points, spin-polarised, light settings) on 4 vCPUs (Intel Xeon), summing to 3.5 min.", "r²SCAN relaxation, 5 runs (4 atoms): from 12 s (320 k-points, spin-polarised, 4 steps) to 78 s (1,944 k-points, spin-polarised, 4 steps) on 16 vCPUs (Intel Xeon), summing to 2.9 min.", "r²SCAN relaxation (4 atoms, 144 k-points, spin-polarised, 4 steps): 17 s on 4 vCPUs (Intel Xeon).", "r²SCAN single point with band energies (4 atoms, 1,944 k-points, bands at 304 k-points, spin-polarised): 34 s on 16 vCPUs (Intel Xeon).", "Together these used 72 vCPU-minutes."]}}